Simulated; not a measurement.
{"formula": "Li2FeI4", "space_group": "P-42m", "property": "effective masses", "method": {"name": "r²SCAN+U+rVV10 without spin–orbit coupling or phonons, as the bare bands' conductivity masses, averaged over each edge's carriers at 300 K", "program": "The DFT code and BoltzTraP2 26.3.1"}, "notes": ["A carrier's mass is the harmonic mean over directions.", "The distance to the next band is the least at one k-point, among the states within 0.1 eV of the edge.", "The masses are averaged over magnetic domains.", "Spin–orbit coupling on its heavy atoms can change the masses markedly.", "The moments are held in their order, which a real crystal may have lost at 300 K. Another order, even of nearly the same energy, can halve or double a heavy mass.", "Values are capped at 50 mₑ. A heavier mass is only rough, and the interpolation's noise can make it far too light.", "These masses can depend strongly on the U, and with the same U two codes differed by a quarter in one of our tests. Real carriers in such a crystal may hop as small polarons, which are left out.", "The remaining notes are on the crystal's structure and ground state.", "In our tests on five chlorides and bromides, the gap in r²SCAN with a U was up to 1.5 eV too narrow.", "With spin–orbit coupling a gap in r²SCAN+U+rVV10 is usually too narrow, so it needn't be nearer the real one than the gap without.", "r²SCAN+U+rVV10 can choose the wrong magnetic order, or give one to a crystal that really has none."], "caution": "Some of these results are doubtful; see the notes after them.", "structure": {"cell": {"a": 6.256, "c": 6.164}, "sites": [["Li", "2e", 0.5, 0, 0], ["Fe", "1b", 0.5, 0.5, 0.5], ["I", "4n", 0.2476, 0.2476, 0.2621]], "relaxed_in": "r²SCAN+U+rVV10 (U = 2.5 eV on Fe)", "starting_structure": "a calculated one, made by putting other elements into a structure from the Materials Project or the Crystallography Open Database and relaxing it with the learned potential PET-OMat"}, "values": {"electron_mass_mₑ": "over 50", "electron_masses_by_direction_mₑ": {"in the ab plane": "over 50", "along c": "over 50"}, "electron_density_of_states_mass_mₑ": 15, "effective_density_of_conduction_states_at_300_K_per_cm3": 1.5e+21, "distance_to_the_next_conduction_band_of_its_spin_eV": 0.15, "hole_mass_mₑ": 5.2, "hole_masses_by_direction_mₑ": {"in the ab plane": 3.7, "along c": 31}, "hole_density_of_states_mass_mₑ": 6.0, "effective_density_of_valence_states_at_300_K_per_cm3": 3.7e+20, "distance_to_the_next_valence_band_of_its_spin_eV": 0.05}, "ground_state": {"method": "r²SCAN+U+rVV10", "program": "dft", "energy_above_hull_meV_per_atom": 30, "magnetic_order": "antiferromagnetic"}, "notes_on_the_results": {"notes": ["Electrons: 55 mₑ in the ab plane and 69 along c, with a harmonic mean of 59. Their density-of-states mass, with all bands and valleys, is 15.5 mₑ. At the edge's own wavevector, the next band of its spin lies 0.25 eV higher. Among the states within 0.1 eV of the edge, that vertical distance falls to about 0.15 eV.", "The magnetic cell is twice as large as the crystal's primitive cell. That folds the bands, so the next band can be the same one, brought from another wavevector."], "on_the_method": {"known_error": "We have no test on magnets or on bands as narrow as its electrons' and holes', whose masses depend strongly on the functional and the U, and whose real carriers often hop as small polarons."}}, "run_times": {"this_property": ["r²SCAN+U+rVV10 single point with band energies, 5 runs (14 atoms, 96 k-points, spin-polarised): from 48 s (bands at 33 k-points) to 2.7 min (bands at 320 k-points) on 16 vCPUs, summing to 8.0 min.", "BoltzTraP2, band interpolation and Boltzmann transport (14 atoms, 20 bands, 359 irreducible k-points): 8 s on 4 vCPUs (AMD EPYC).", "Together these used 2.1 vCPU-hours."]}}